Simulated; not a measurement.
{"material": "amorphous Ti₀.₉Sn₀.₁O₁.₇₁N₀.₁₉ on GaN", "family": "amorphous insulators on GaN and silicon carbide", "design": {"channel": "GaN", "host": "Ti", "guest": "Sn", "share": 0.1, "nitrogen": 0.1}, "what": "one periodic stack of amorphous Ti₀.₉Sn₀.₁O₁.₇₁N₀.₁₉ and GaN(0001), with two interfaces", "formula": "Ga120Sn4Ti35H18N128O75", "method": "Quenched from the melt with the learned potential PET-MAD, and partly relaxed in r²SCAN with the channel's inner planes held. The barriers use this stack's line-up, HSE06 edges for the channel, and dielectric-dependent PBE0 edges for the vibrating glass. The channel is two mirrored halves, whose backs are capped with hydrogen and face each other across a gap.", "check_against_measurements": {"summary": "Barriers for holes were compared with 18 photoemission values from three groups, mostly of simple oxides on GaN. A change of insulator within one group's values was 0.63 eV off, against 1.03 eV for predicting no change, but among the metal oxides alone it was hardly better than predicting no change. Barriers for electrons failed the same check (1.6 eV off, no better than no change), and oxynitrides, the interface's own dipole and the other properties are unchecked.", "properties": {"barrier for holes": {"bar": "missed, with an error in a change of 0.63 eV, where 0.5 was allowed and predicting no change gives 1.03", "least_change_taken_as_resolved": "0.65 eV"}}, "failed": {"barrier for electrons": "an error in a change of 1.63 eV, against a bar of 0.50 and 1.60 for predicting no change"}}, "known_limit": "Against 12 measured cases on GaN and SiC, ten of this method's conduction edges were within about 0.8 eV, as often high as low. MgO's was about 3 eV too low, and that of an oxide of Al and Ti 1.5 eV too high. So a change in the barrier for electrons between insulators was no better than predicting none.", "caveats": ["By our own rule, a cell is partly crystallised if its cations' strongest Bragg peak is over half a perfect crystal's. Glassy ones have 0.15 to 0.4 of it, and some lie between.", "The hybrid's gaps of these glasses can miss those of real films by about 2 eV either way. Silica's is 9.9 eV against a measured 8.9 (Afanas'ev and Stesmans, 2000), and MgO's barriers on GaN are 2.3 eV for holes and 0.1 for electrons, against a measured 1.2 and 2.8 (Supardan and colleagues, 2019)."], "against_photoemission": "This very pair wasn't compared. In the check's TiO₂ on GaN, the insulator's conduction edge over the channel's valence edge is 0.53 eV above one group's measured value, and the barrier for holes is 0.34 eV above one group's measured value. Nitrogen moves the valence edge, and this design may miss by another amount.", "quench_ps": 14.1, "partly_crystallised": false, "strongest_bragg_peak_of_the_cations": 0.338, "barriers_ev": {"electrons": 0.12, "holes": 0.54}, "r2scan_gap_at_one_k_point_ev": 1.94, "largest_force_left_ev_angstrom": 0.11, "structure_from_learned_potential": {"lattice_angstrom": [[9.567, 5.524, 0.0], [-9.567, 5.524, 0.0], [0.0, 0.0, 46.262]], "sites_fractional": [["Ga", 0.0023, 0.506, 0.6061], ["Ga", 0.1685, 0.8367, 0.6055], ["Ga", 0.9994, 0.0011, 0.606], ["Ga", 0.1672, 0.3357, 0.606], ["Ga", 0.3358, 0.67, 0.6074], ["Ga", 0.3319, 0.1682, 0.6051], ["Ga", 0.5002, 0.5026, 0.6048], ["Ga", 0.668, 0.8341, 0.6052], ["Ga", 0.5007, 0.0015, 0.6067], ["Ga", 0.667, 0.3338, 0.6058], ["Ga", 0.8356, 0.6689, 0.6069], ["Ga", 0.8316, 0.1668, 0.6072], ["N", 0.171, 0.6706, 0.5923], ["N", 0.3366, 0.0039, 0.5921], ["N", 0.164, 0.1678, 0.5919], ["N", 0.3326, 0.5034, 0.592], ["N", 0.5016, 0.8356, 0.5923], ["N", 0.5004, 0.3348, 0.5924], ["N", 0.6692, 0.6676, 0.5923], ["N", 0.8341, 0.0017, 0.5922], ["N", 0.6656, 0.167, 0.5924], ["N", 0.8329, 0.5016, 0.5926], ["N", 0.001, 0.8346, 0.5921], ["N", 0.9993, 0.3361, 0.5938], ["Ga", 0.1679, 0.6672, 0.5504], ["Ga", 0.3342, 0.0004, 0.5502], ["Ga", 0.166, 0.1666, 0.5501], ["Ga", 0.333, 0.5008, 0.5502], ["Ga", 0.4999, 0.8334, 0.5505], ["Ga", 0.5002, 0.3334, 0.5502], ["Ga", 0.6675, 0.6669, 0.5502], ["Ga", 0.8337, 0.0005, 0.5504], ["Ga", 0.6664, 0.1663, 0.5505], ["Ga", 0.8333, 0.5005, 0.5505], ["Ga", 0.0001, 0.8334, 0.5503], ["Ga", 0.9997, 0.3335, 0.551], ["N", 0.0, 0.5, 0.5365], ["N", 0.1667, 0.8333, 0.5365], ["N", 0.0, 0.0, 0.5365], ["N", 0.1667, 0.3333, 0.5365], ["N", 0.3333, 0.6667, 0.5365], ["N", 0.3333, 0.1667, 0.5365], ["N", 0.5, 0.5, 0.5365], ["N", 0.6667, 0.8333, 0.5365], ["N", 0.5, 0.0, 0.5365], ["N", 0.6667, 0.3333, 0.5365], ["N", 0.8333, 0.6667, 0.5365], ["N", 0.8333, 0.1667, 0.5365], ["Ga", 0.0, 0.5, 0.4942], ["Ga", 0.1667, 0.8333, 0.4942], ["Ga", 0.0, 0.0, 0.4942], ["Ga", 0.1667, 0.3333, 0.4942], ["Ga", 0.3333, 0.6667, 0.4942], ["Ga", 0.3333, 0.1667, 0.4942], ["Ga", 0.5, 0.5, 0.4942], ["Ga", 0.6667, 0.8333, 0.4942], ["Ga", 0.5, 0.0, 0.4942], ["Ga", 0.6667, 0.3333, 0.4942], ["Ga", 0.8333, 0.6667, 0.4942], ["Ga", 0.8333, 0.1667, 0.4942], ["N", 0.1667, 0.6667, 0.4804], ["N", 0.3333, 1.0, 0.4804], ["N", 0.1667, 0.1667, 0.4804], ["N", 0.3333, 0.5, 0.4804], ["N", 0.5, 0.8333, 0.4804], ["N", 0.5, 0.3333, 0.4804], ["N", 0.6667, 0.6667, 0.4804], ["N", 0.8333, 1.0, 0.4804], ["N", 0.6667, 0.1667, 0.4804], ["N", 0.8333, 0.5, 0.4804], ["N", 0.0, 0.8333, 0.4804], ["N", 1.0, 0.3333, 0.4804], ["Ga", 0.1667, 0.6667, 0.4381], ["Ga", 0.3333, 1.0, 0.4381], ["Ga", 0.1667, 0.1667, 0.4381], ["Ga", 0.3333, 0.5, 0.4381], ["Ga", 0.5, 0.8333, 0.4381], ["Ga", 0.5, 0.3333, 0.4381], ["Ga", 0.6667, 0.6667, 0.4381], ["Ga", 0.8333, 1.0, 0.4381], ["Ga", 0.6667, 0.1667, 0.4381], ["Ga", 0.8333, 0.5, 0.4381], ["Ga", 0.0, 0.8333, 0.4381], ["Ga", 1.0, 0.3333, 0.4381], ["N", 0.0, 0.5, 0.4242], ["N", 0.1667, 0.8333, 0.4242], ["N", 0.0, 0.0, 0.4242], ["N", 0.1667, 0.3333, 0.4242], ["N", 0.3333, 0.6667, 0.4242], ["N", 0.3333, 0.1667, 0.4242], ["N", 0.5, 0.5, 0.4242], ["N", 0.6667, 0.8333, 0.4242], ["N", 0.5, 0.0, 0.4242], ["N", 0.6667, 0.3333, 0.4242], ["N", 0.8333, 0.6667, 0.4242], ["N", 0.8333, 0.1667, 0.4242], ["Ga", 0.0, 0.5, 0.3819], ["Ga", 0.1667, 0.8333, 0.3819], ["Ga", 0.0, 0.0, 0.3819], ["Ga", 0.1667, 0.3333, 0.3819], ["Ga", 0.3333, 0.6667, 0.3819], ["Ga", 0.3333, 0.1667, 0.3819], ["Ga", 0.5, 0.5, 0.3819], ["Ga", 0.6667, 0.8333, 0.3819], ["Ga", 0.5, 0.0, 0.3819], ["Ga", 0.6667, 0.3333, 0.3819], ["Ga", 0.8333, 0.6667, 0.3819], ["Ga", 0.8333, 0.1667, 0.3819], ["N", 0.1667, 0.6667, 0.3681], ["N", 0.3333, 1.0, 0.3681], ["N", 0.1667, 0.1667, 0.3681], ["N", 0.3333, 0.5, 0.3681], ["N", 0.5, 0.8333, 0.3681], ["N", 0.5, 0.3333, 0.3681], ["N", 0.6667, 0.6667, 0.3681], ["N", 0.8333, 1.0, 0.3681], ["N", 0.6667, 0.1667, 0.3681], ["N", 0.8333, 0.5, 0.3681], ["N", 0.0, 0.8333, 0.3681], ["N", 1.0, 0.3333, 0.3681], ["H", 0.3333, 1.0, 0.346], ["H", 0.1667, 0.1667, 0.346], ["H", 0.3333, 0.5, 0.346], ["H", 0.5, 0.8333, 0.346], ["H", 0.6667, 0.6667, 0.346], ["H", 0.6667, 0.1667, 0.346], ["H", 0.8333, 0.5, 0.346], ["H", 0.0, 0.8333, 0.346], ["H", 1.0, 0.3333, 0.346], ["Ga", 0.9976, 0.5012, 0.9997], ["Ga", 0.1709, 0.8371, 0.0026], ["Ga", 0.9997, 0.9991, 0.9988], ["Ga", 0.1627, 0.3346, 0.002], ["Ga", 0.3347, 0.6692, 1.0], ["Ga", 0.3334, 0.1663, 0.999], ["Ga", 0.4978, 0.5006, 0.0002], ["Ga", 0.6652, 0.8398, 0.9974], ["Ga", 0.4997, 0.0048, 0.0009], ["Ga", 0.6677, 0.3389, 0.9999], ["Ga", 0.8369, 0.6693, 0.0013], ["Ga", 0.8335, 0.1697, 0.9998], ["N", 0.1662, 0.666, 0.0135], ["N", 0.3347, 0.0046, 0.0153], ["N", 0.1661, 0.1673, 0.0126], ["N", 0.3323, 0.5009, 0.0146], ["N", 0.4993, 0.8361, 0.0139], ["N", 0.4983, 0.334, 0.0137], ["N", 0.6668, 0.6712, 0.0117], ["N", 0.8345, 0.0022, 0.0128], ["N", 0.6689, 0.1724, 0.0138], ["N", 0.8335, 0.502, 0.0149], ["N", 0.0019, 0.8362, 0.015], ["N", 0.9974, 0.3355, 0.0147], ["Ga", 0.1665, 0.6659, 0.056], ["Ga", 0.334, 0.0012, 0.0567], ["Ga", 0.1668, 0.1661, 0.0555], ["Ga", 0.3335, 0.5003, 0.0563], ["Ga", 0.5002, 0.8336, 0.0558], ["Ga", 0.4997, 0.3331, 0.0558], ["Ga", 0.6667, 0.6678, 0.0552], ["Ga", 0.8336, 0.0001, 0.0553], ["Ga", 0.6674, 0.1678, 0.0559], ["Ga", 0.8334, 0.4999, 0.0564], ["Ga", 0.0003, 0.8341, 0.0565], ["Ga", 0.9992, 0.3335, 0.0564], ["N", 0.0, 0.5, 0.07], ["N", 0.1667, 0.8333, 0.07], ["N", 0.0, 0.0, 0.07], ["N", 0.1667, 0.3333, 0.07], ["N", 0.3333, 0.6667, 0.07], ["N", 0.3333, 0.1667, 0.07], ["N", 0.5, 0.5, 0.07], ["N", 0.6667, 0.8333, 0.07], ["N", 0.5, 0.0, 0.07], ["N", 0.6667, 0.3333, 0.07], ["N", 0.8333, 0.6667, 0.07], ["N", 0.8333, 0.1667, 0.07], ["Ga", 0.0, 0.5, 0.1123], ["Ga", 0.1667, 0.8333, 0.1123], ["Ga", 0.0, 0.0, 0.1123], ["Ga", 0.1667, 0.3333, 0.1123], ["Ga", 0.3333, 0.6667, 0.1123], ["Ga", 0.3333, 0.1667, 0.1123], ["Ga", 0.5, 0.5, 0.1123], ["Ga", 0.6667, 0.8333, 0.1123], ["Ga", 0.5, 0.0, 0.1123], ["Ga", 0.6667, 0.3333, 0.1123], ["Ga", 0.8333, 0.6667, 0.1123], ["Ga", 0.8333, 0.1667, 0.1123], ["N", 0.1667, 0.6667, 0.1261], ["N", 0.3333, 1.0, 0.1261], ["N", 0.1667, 0.1667, 0.1261], ["N", 0.3333, 0.5, 0.1261], ["N", 0.5, 0.8333, 0.1261], ["N", 0.5, 0.3333, 0.1261], ["N", 0.6667, 0.6667, 0.1261], ["N", 0.8333, 1.0, 0.1261], ["N", 0.6667, 0.1667, 0.1261], ["N", 0.8333, 0.5, 0.1261], ["N", 0.0, 0.8333, 0.1261], ["N", 1.0, 0.3333, 0.1261], ["Ga", 0.1667, 0.6667, 0.1684], ["Ga", 0.3333, 1.0, 0.1684], ["Ga", 0.1667, 0.1667, 0.1684], ["Ga", 0.3333, 0.5, 0.1684], ["Ga", 0.5, 0.8333, 0.1684], ["Ga", 0.5, 0.3333, 0.1684], ["Ga", 0.6667, 0.6667, 0.1684], ["Ga", 0.8333, 1.0, 0.1684], ["Ga", 0.6667, 0.1667, 0.1684], ["Ga", 0.8333, 0.5, 0.1684], ["Ga", 0.0, 0.8333, 0.1684], ["Ga", 1.0, 0.3333, 0.1684], ["N", 0.0, 0.5, 0.1823], ["N", 0.1667, 0.8333, 0.1823], ["N", 0.0, 0.0, 0.1823], ["N", 0.1667, 0.3333, 0.1823], ["N", 0.3333, 0.6667, 0.1823], ["N", 0.3333, 0.1667, 0.1823], ["N", 0.5, 0.5, 0.1823], ["N", 0.6667, 0.8333, 0.1823], ["N", 0.5, 0.0, 0.1823], ["N", 0.6667, 0.3333, 0.1823], ["N", 0.8333, 0.6667, 0.1823], ["N", 0.8333, 0.1667, 0.1823], ["Ga", 0.0, 0.5, 0.2246], ["Ga", 0.1667, 0.8333, 0.2246], ["Ga", 0.0, 0.0, 0.2246], ["Ga", 0.1667, 0.3333, 0.2246], ["Ga", 0.3333, 0.6667, 0.2246], ["Ga", 0.3333, 0.1667, 0.2246], ["Ga", 0.5, 0.5, 0.2246], ["Ga", 0.6667, 0.8333, 0.2246], ["Ga", 0.5, 0.0, 0.2246], ["Ga", 0.6667, 0.3333, 0.2246], ["Ga", 0.8333, 0.6667, 0.2246], ["Ga", 0.8333, 0.1667, 0.2246], ["N", 0.1667, 0.6667, 0.2384], ["N", 0.3333, 1.0, 0.2384], ["N", 0.1667, 0.1667, 0.2384], ["N", 0.3333, 0.5, 0.2384], ["N", 0.5, 0.8333, 0.2384], ["N", 0.5, 0.3333, 0.2384], ["N", 0.6667, 0.6667, 0.2384], ["N", 0.8333, 1.0, 0.2384], ["N", 0.6667, 0.1667, 0.2384], ["N", 0.8333, 0.5, 0.2384], ["N", 0.0, 0.8333, 0.2384], ["N", 1.0, 0.3333, 0.2384], ["H", 0.3333, 1.0, 0.2604], ["H", 0.1667, 0.1667, 0.2604], ["H", 0.3333, 0.5, 0.2604], ["H", 0.5, 0.8333, 0.2604], ["H", 0.6667, 0.6667, 0.2604], ["H", 0.6667, 0.1667, 0.2604], ["H", 0.8333, 0.5, 0.2604], ["H", 0.0, 0.8333, 0.2604], ["H", 1.0, 0.3333, 0.2604], ["O", 0.8539, 0.6904, 0.647], ["O", 0.6958, 0.1317, 0.9093], ["O", 0.4552, 0.4332, 0.8441], ["O", 0.6693, 0.8261, 0.6453], ["O", 0.8425, 0.1854, 0.9595], ["O", 0.9708, 0.2535, 0.8029], ["Ti", 0.1726, 0.0105, 0.6679], ["O", 0.6725, 0.377, 0.8543], ["N", 0.9905, 0.2016, 0.9066], ["O", 0.1417, 0.3518, 0.9621], ["Ti", 0.1882, 0.5755, 0.8572], ["O", 0.658, 0.8962, 0.8857], ["Ti", 0.4764, 0.8449, 0.8776], ["O", 0.7619, 0.9857, 0.7977], ["O", 0.0329, 0.8609, 0.8558], ["Ti", 0.3753, 0.0546, 0.7726], ["Ti", 0.8515, 0.8411, 0.6708], ["O", 0.9952, 0.9844, 0.6462], ["Ti", 0.297, 0.4891, 0.9427], ["Ti", 0.0627, 0.2273, 0.8333], ["Ti", 0.0893, 0.7835, 0.8837], ["O", 0.8406, 0.4998, 0.6898], ["O", 0.2397, 0.0856, 0.7511], ["O", 0.1916, 0.6489, 0.7539], ["O", 0.2813, 0.8496, 0.8673], ["O", 0.0134, 0.5592, 0.6441], ["O", 0.0366, 0.13, 0.7593], ["O", 0.5512, 0.0717, 0.7885], ["O", 0.2001, 0.6201, 0.8192], ["Ti", 0.6142, 0.3829, 0.7737], ["O", 0.9196, 0.0509, 0.8484], ["O", 0.8834, 0.6764, 0.9625], ["O", 0.496, 0.9832, 0.6474], ["O", 0.3393, 0.3737, 0.9138], ["O", 0.2252, 0.1831, 0.6931], ["O", 0.6797, 0.4588, 0.9103], ["Ti", 0.8377, 0.5193, 0.9369], ["Ti", 0.3565, 0.9551, 0.8361], ["Ti", 0.6087, 0.9839, 0.938], ["O", 0.6651, 0.6858, 0.693], ["O", 0.9684, 0.481, 0.9597], ["O", 0.6682, 0.3254, 0.6456], ["Ti", 0.6467, 0.2237, 0.8296], ["N", 0.5061, 0.0315, 0.9608], ["Ti", 0.3627, 0.1732, 0.7141], ["O", 0.454, 0.7491, 0.7891], ["O", 0.0612, 0.8105, 0.7457], ["O", 0.8123, 0.2243, 0.752], ["Ti", 0.5752, 0.923, 0.7997], ["Ti", 0.8818, 0.1344, 0.7744], ["O", 0.1708, 0.4686, 0.9133], ["Ti", 0.1985, 0.7861, 0.7321], ["O", 0.2551, 0.4451, 0.778], ["Ti", 0.4905, 0.6639, 0.6693], ["O", 0.1817, 0.9292, 0.9122], ["N", 0.3133, 0.0011, 0.6937], ["Ti", 0.9706, 0.322, 0.9367], ["O", 0.3852, 0.506, 0.6913], ["Sn", 0.8172, 0.0923, 0.882], ["O", 0.6719, 0.3911, 0.9613], ["N", 0.4925, 0.1866, 0.9098], ["Ti", 0.3218, 0.8602, 0.6695], ["Ti", 0.9059, 0.8781, 0.8348], ["O", 0.0586, 0.6117, 0.8715], ["Ti", 0.0417, 0.8443, 0.9436], ["Ti", 0.983, 0.6509, 0.6711], ["Ti", 0.2723, 0.6104, 0.7842], ["Ti", 0.3464, 0.2526, 0.836], ["Ti", 0.0034, 0.9288, 0.7592], ["N", 0.6744, 0.4914, 0.7425], ["O", 0.483, 0.5058, 0.6443], ["O", 0.9659, 0.8935, 0.7979], ["O", 0.7586, 0.2062, 0.8565], ["O", 0.4421, 0.1495, 0.8413], ["O", 0.194, 0.3448, 0.6456], ["O", 0.3401, 0.6476, 0.9606], ["O", 0.6538, 0.5211, 0.8026], ["O", 0.6585, 0.8777, 0.9588], ["O", 0.1922, 0.2085, 0.8104], ["Sn", 0.6728, 0.0039, 0.6691], ["O", 0.3725, 0.6616, 0.8716], ["O", 0.3063, 0.1718, 0.6444], ["O", 0.5234, 0.8288, 0.6922], ["O", 0.2678, 0.9409, 0.8018], ["O", 0.1658, 0.7137, 0.6941], ["O", 0.5123, 0.3292, 0.6923], ["O", 0.4607, 0.4778, 0.9605], ["O", 0.3692, 0.9298, 0.7464], ["O", 0.8625, 0.3879, 0.9132], ["O", 0.6637, 0.1565, 0.6981], ["O", 0.5462, 0.6606, 0.7413], ["Ti", 0.682, 0.3347, 0.6826], ["O", 0.5247, 0.2014, 0.7445], ["Ti", 0.5484, 0.5148, 0.722], ["O", 0.6388, 0.9552, 0.7447], ["Ti", 0.6785, 0.2906, 0.8943], ["N", 0.1195, 0.3796, 0.8562], ["O", 0.721, 0.3279, 0.7989], ["O", 0.4211, 0.2598, 0.7908], ["O", 0.3846, 0.3498, 0.7362], ["O", 0.1923, 0.8598, 0.9629], ["Ti", 0.639, 0.1167, 0.7384], ["Sn", 0.4899, 0.3426, 0.9353], ["Sn", 0.2511, 0.269, 0.7687], ["O", 0.8158, 0.1553, 0.646], ["O", 0.44, 0.9011, 0.9135], ["O", 0.3481, 0.1642, 0.9586], ["O", 0.2108, 0.2046, 0.8632], ["N", 0.1928, 0.8676, 0.646], ["N", 0.5177, 0.9422, 0.8382], ["Ti", 0.3709, 0.0244, 0.9336], ["O", 0.8365, 0.8652, 0.744], ["O", 0.3609, 0.6927, 0.6476], ["Ti", 0.669, 0.821, 0.7243], ["O", 0.9538, 0.6961, 0.9127], ["Ti", 0.6466, 0.5268, 0.8397], ["Ti", 0.1697, 0.3163, 0.8918], ["Ti", 0.3288, 0.349, 0.6656], ["O", 0.7498, 0.7191, 0.8447], ["O", 0.0033, 0.9674, 0.9594], ["O", 0.0006, 0.8463, 0.6886], ["O", 0.8035, 0.9581, 0.6927]]}, "structure_after_r2scan": {"lattice_angstrom": [[9.567, 5.524, 0.0], [-9.567, 5.524, 0.0], [0.0, 0.0, 46.262]], "sites_fractional": [["Ga", 0.0021, 0.5036, 0.6061], ["Ga", 0.1681, 0.8347, 0.6065], ["Ga", 0.9993, 0.9991, 0.6063], ["Ga", 0.1671, 0.3335, 0.6064], ["Ga", 0.3357, 0.6665, 0.607], ["Ga", 0.3311, 0.166, 0.6052], ["Ga", 0.4995, 0.4992, 0.6048], ["Ga", 0.6674, 0.8309, 0.6051], ["Ga", 0.4994, 0.9981, 0.6069], ["Ga", 0.6666, 0.3316, 0.6052], ["Ga", 0.8358, 0.6672, 0.607], ["Ga", 0.8309, 0.164, 0.6069], ["N", 0.1711, 0.6693, 0.5927], ["N", 0.3354, 0.0012, 0.5926], ["N", 0.1637, 0.166, 0.5921], ["N", 0.3324, 0.5002, 0.592], ["N", 0.5011, 0.833, 0.5924], ["N", 0.4994, 0.3321, 0.5924], ["N", 0.6687, 0.6645, 0.5924], ["N", 0.834, 0.9987, 0.5923], ["N", 0.6645, 0.1642, 0.5924], ["N", 0.8333, 0.5002, 0.5927], ["N", 0.0014, 0.8331, 0.5924], ["N", 0.9994, 0.334, 0.5939], ["Ga", 0.1679, 0.6675, 0.5505], ["Ga", 0.3339, 0.0, 0.5504], ["Ga", 0.1658, 0.1665, 0.5502], ["Ga", 0.3329, 0.5004, 0.5502], ["Ga", 0.4999, 0.8333, 0.5504], ["Ga", 0.4999, 0.3331, 0.5502], ["Ga", 0.6675, 0.6665, 0.5502], ["Ga", 0.8338, 0.0, 0.5504], ["Ga", 0.6661, 0.1658, 0.5504], ["Ga", 0.8335, 0.5006, 0.5504], ["Ga", 0.0003, 0.8334, 0.5505], ["Ga", 0.9999, 0.3333, 0.5509], ["N", 0.0, 0.5, 0.5365], ["N", 0.1667, 0.8333, 0.5365], ["N", 0.0, 0.0, 0.5365], ["N", 0.1667, 0.3333, 0.5365], ["N", 0.3333, 0.6667, 0.5365], ["N", 0.3333, 0.1667, 0.5365], ["N", 0.5, 0.5, 0.5365], ["N", 0.6667, 0.8333, 0.5365], ["N", 0.5, 0.0, 0.5365], ["N", 0.6667, 0.3333, 0.5365], ["N", 0.8333, 0.6667, 0.5365], ["N", 0.8333, 0.1667, 0.5365], ["Ga", 0.0, 0.5, 0.4942], ["Ga", 0.1667, 0.8333, 0.4942], ["Ga", 0.0, 0.0, 0.4942], ["Ga", 0.1667, 0.3333, 0.4942], ["Ga", 0.3333, 0.6667, 0.4942], ["Ga", 0.3333, 0.1667, 0.4942], ["Ga", 0.5, 0.5, 0.4942], ["Ga", 0.6667, 0.8333, 0.4942], ["Ga", 0.5, 0.0, 0.4942], ["Ga", 0.6667, 0.3333, 0.4942], ["Ga", 0.8333, 0.6667, 0.4942], ["Ga", 0.8333, 0.1667, 0.4942], ["N", 0.1667, 0.6667, 0.4804], ["N", 0.3333, 1.0, 0.4804], ["N", 0.1667, 0.1667, 0.4804], ["N", 0.3333, 0.5, 0.4804], ["N", 0.5, 0.8333, 0.4804], ["N", 0.5, 0.3333, 0.4804], ["N", 0.6667, 0.6667, 0.4804], ["N", 0.8333, 1.0, 0.4804], ["N", 0.6667, 0.1667, 0.4804], ["N", 0.8333, 0.5, 0.4804], ["N", 0.0, 0.8333, 0.4804], ["N", 1.0, 0.3333, 0.4804], ["Ga", 0.1667, 0.6667, 0.4381], ["Ga", 0.3333, 1.0, 0.4381], ["Ga", 0.1667, 0.1667, 0.4381], ["Ga", 0.3333, 0.5, 0.4381], ["Ga", 0.5, 0.8333, 0.4381], ["Ga", 0.5, 0.3333, 0.4381], ["Ga", 0.6667, 0.6667, 0.4381], ["Ga", 0.8333, 1.0, 0.4381], ["Ga", 0.6667, 0.1667, 0.4381], ["Ga", 0.8333, 0.5, 0.4381], ["Ga", 0.0, 0.8333, 0.4381], ["Ga", 1.0, 0.3333, 0.4381], ["N", 0.0, 0.5, 0.4242], ["N", 0.1667, 0.8333, 0.4242], ["N", 0.0, 0.0, 0.4242], ["N", 0.1667, 0.3333, 0.4242], ["N", 0.3333, 0.6667, 0.4242], ["N", 0.3333, 0.1667, 0.4242], ["N", 0.5, 0.5, 0.4242], ["N", 0.6667, 0.8333, 0.4242], ["N", 0.5, 0.0, 0.4242], ["N", 0.6667, 0.3333, 0.4242], ["N", 0.8333, 0.6667, 0.4242], ["N", 0.8333, 0.1667, 0.4242], ["Ga", 0.0, 0.5, 0.3819], ["Ga", 0.1667, 0.8333, 0.3819], ["Ga", 0.0, 0.0, 0.3819], ["Ga", 0.1667, 0.3333, 0.3819], ["Ga", 0.3333, 0.6667, 0.3819], ["Ga", 0.3333, 0.1667, 0.3819], ["Ga", 0.5, 0.5, 0.3819], ["Ga", 0.6667, 0.8333, 0.3819], ["Ga", 0.5, 0.0, 0.3819], ["Ga", 0.6667, 0.3333, 0.3819], ["Ga", 0.8333, 0.6667, 0.3819], ["Ga", 0.8333, 0.1667, 0.3819], ["N", 0.1667, 0.6667, 0.3681], ["N", 0.3333, 1.0, 0.3681], ["N", 0.1667, 0.1667, 0.3681], ["N", 0.3333, 0.5, 0.3681], ["N", 0.5, 0.8333, 0.3681], ["N", 0.5, 0.3333, 0.3681], ["N", 0.6667, 0.6667, 0.3681], ["N", 0.8333, 1.0, 0.3681], ["N", 0.6667, 0.1667, 0.3681], ["N", 0.8333, 0.5, 0.3681], ["N", 0.0, 0.8333, 0.3681], ["N", 1.0, 0.3333, 0.3681], ["H", 0.3333, 1.0, 0.346], ["H", 0.1667, 0.1667, 0.346], ["H", 0.3333, 0.5, 0.346], ["H", 0.5, 0.8333, 0.346], ["H", 0.6667, 0.6667, 0.346], ["H", 0.6667, 0.1667, 0.346], ["H", 0.8333, 0.5, 0.346], ["H", 0.0, 0.8333, 0.346], ["H", 1.0, 0.3333, 0.346], ["Ga", 0.997, 0.4989, 0.9995], ["Ga", 0.1701, 0.8354, 0.0025], ["Ga", 0.9987, 0.9968, 0.9987], ["Ga", 0.1627, 0.3331, 0.0024], ["Ga", 0.3346, 0.6666, 0.9995], ["Ga", 0.3331, 0.1644, 0.9993], ["Ga", 0.497, 0.4981, 1.0], ["Ga", 0.6649, 0.8373, 0.998], ["Ga", 0.4991, 0.0017, 0.0008], ["Ga", 0.6671, 0.3372, 0.0003], ["Ga", 0.8363, 0.667, 0.0013], ["Ga", 0.834, 0.1682, 0.0007], ["N", 0.1663, 0.6645, 0.0131], ["N", 0.3343, 0.0025, 0.0153], ["N", 0.1654, 0.1651, 0.0127], ["N", 0.3326, 0.4996, 0.0146], ["N", 0.4987, 0.8334, 0.0139], ["N", 0.4979, 0.3325, 0.0139], ["N", 0.6662, 0.6685, 0.0118], ["N", 0.8341, 1.0, 0.0131], ["N", 0.6676, 0.1699, 0.0137], ["N", 0.8337, 0.5004, 0.0149], ["N", 0.0014, 0.8342, 0.015], ["N", 0.9981, 0.3351, 0.0151], ["Ga", 0.1666, 0.6657, 0.0558], ["Ga", 0.334, 0.0009, 0.0567], ["Ga", 0.1665, 0.1658, 0.0556], ["Ga", 0.3336, 0.5004, 0.0563], ["Ga", 0.4998, 0.8332, 0.0558], ["Ga", 0.4996, 0.333, 0.0559], ["Ga", 0.6665, 0.6673, 0.0552], ["Ga", 0.8336, 0.9997, 0.0555], ["Ga", 0.6669, 0.1674, 0.0559], ["Ga", 0.8336, 0.4998, 0.0564], ["Ga", 0.0001, 0.8338, 0.0565], ["Ga", 0.9994, 0.3339, 0.0566], ["N", 0.0, 0.5, 0.07], ["N", 0.1667, 0.8333, 0.07], ["N", 0.0, 0.0, 0.07], ["N", 0.1667, 0.3333, 0.07], ["N", 0.3333, 0.6667, 0.07], ["N", 0.3333, 0.1667, 0.07], ["N", 0.5, 0.5, 0.07], ["N", 0.6667, 0.8333, 0.07], ["N", 0.5, 0.0, 0.07], ["N", 0.6667, 0.3333, 0.07], ["N", 0.8333, 0.6667, 0.07], ["N", 0.8333, 0.1667, 0.07], ["Ga", 0.0, 0.5, 0.1123], ["Ga", 0.1667, 0.8333, 0.1123], ["Ga", 0.0, 0.0, 0.1123], ["Ga", 0.1667, 0.3333, 0.1123], ["Ga", 0.3333, 0.6667, 0.1123], ["Ga", 0.3333, 0.1667, 0.1123], ["Ga", 0.5, 0.5, 0.1123], ["Ga", 0.6667, 0.8333, 0.1123], ["Ga", 0.5, 0.0, 0.1123], ["Ga", 0.6667, 0.3333, 0.1123], ["Ga", 0.8333, 0.6667, 0.1123], ["Ga", 0.8333, 0.1667, 0.1123], ["N", 0.1667, 0.6667, 0.1261], ["N", 0.3333, 1.0, 0.1261], ["N", 0.1667, 0.1667, 0.1261], ["N", 0.3333, 0.5, 0.1261], ["N", 0.5, 0.8333, 0.1261], ["N", 0.5, 0.3333, 0.1261], ["N", 0.6667, 0.6667, 0.1261], ["N", 0.8333, 1.0, 0.1261], ["N", 0.6667, 0.1667, 0.1261], ["N", 0.8333, 0.5, 0.1261], ["N", 0.0, 0.8333, 0.1261], ["N", 1.0, 0.3333, 0.1261], ["Ga", 0.1667, 0.6667, 0.1684], ["Ga", 0.3333, 1.0, 0.1684], ["Ga", 0.1667, 0.1667, 0.1684], ["Ga", 0.3333, 0.5, 0.1684], ["Ga", 0.5, 0.8333, 0.1684], ["Ga", 0.5, 0.3333, 0.1684], ["Ga", 0.6667, 0.6667, 0.1684], ["Ga", 0.8333, 1.0, 0.1684], ["Ga", 0.6667, 0.1667, 0.1684], ["Ga", 0.8333, 0.5, 0.1684], ["Ga", 0.0, 0.8333, 0.1684], ["Ga", 1.0, 0.3333, 0.1684], ["N", 0.0, 0.5, 0.1823], ["N", 0.1667, 0.8333, 0.1823], ["N", 0.0, 0.0, 0.1823], ["N", 0.1667, 0.3333, 0.1823], ["N", 0.3333, 0.6667, 0.1823], ["N", 0.3333, 0.1667, 0.1823], ["N", 0.5, 0.5, 0.1823], ["N", 0.6667, 0.8333, 0.1823], ["N", 0.5, 0.0, 0.1823], ["N", 0.6667, 0.3333, 0.1823], ["N", 0.8333, 0.6667, 0.1823], ["N", 0.8333, 0.1667, 0.1823], ["Ga", 0.0, 0.5, 0.2246], ["Ga", 0.1667, 0.8333, 0.2246], ["Ga", 0.0, 0.0, 0.2246], ["Ga", 0.1667, 0.3333, 0.2246], ["Ga", 0.3333, 0.6667, 0.2246], ["Ga", 0.3333, 0.1667, 0.2246], ["Ga", 0.5, 0.5, 0.2246], ["Ga", 0.6667, 0.8333, 0.2246], ["Ga", 0.5, 0.0, 0.2246], ["Ga", 0.6667, 0.3333, 0.2246], ["Ga", 0.8333, 0.6667, 0.2246], ["Ga", 0.8333, 0.1667, 0.2246], ["N", 0.1667, 0.6667, 0.2384], ["N", 0.3333, 1.0, 0.2384], ["N", 0.1667, 0.1667, 0.2384], ["N", 0.3333, 0.5, 0.2384], ["N", 0.5, 0.8333, 0.2384], ["N", 0.5, 0.3333, 0.2384], ["N", 0.6667, 0.6667, 0.2384], ["N", 0.8333, 1.0, 0.2384], ["N", 0.6667, 0.1667, 0.2384], ["N", 0.8333, 0.5, 0.2384], ["N", 0.0, 0.8333, 0.2384], ["N", 1.0, 0.3333, 0.2384], ["H", 0.3333, 1.0, 0.2604], ["H", 0.1667, 0.1667, 0.2604], ["H", 0.3333, 0.5, 0.2604], ["H", 0.5, 0.8333, 0.2604], ["H", 0.6667, 0.6667, 0.2604], ["H", 0.6667, 0.1667, 0.2604], ["H", 0.8333, 0.5, 0.2604], ["H", 0.0, 0.8333, 0.2604], ["H", 1.0, 0.3333, 0.2604], ["O", 0.8579, 0.6898, 0.6472], ["O", 0.6869, 0.1171, 0.9127], ["O", 0.43, 0.3985, 0.8444], ["O", 0.6665, 0.8185, 0.6452], ["O", 0.8525, 0.1893, 0.9614], ["O", 0.9638, 0.244, 0.8058], ["Ti", 0.1677, 0.0105, 0.6681], ["O", 0.6686, 0.3783, 0.8519], ["N", 0.9783, 0.1805, 0.9079], ["O", 0.1434, 0.3486, 0.9626], ["Ti", 0.179, 0.5493, 0.8593], ["O", 0.6393, 0.879, 0.8917], ["Ti", 0.4565, 0.8186, 0.879], ["O", 0.7496, 0.9816, 0.7954], ["O", 0.0049, 0.8314, 0.8568], ["Ti", 0.3508, 0.0212, 0.7747], ["Ti", 0.8487, 0.8341, 0.6722], ["O", 0.9999, 0.9832, 0.6466], ["Ti", 0.2951, 0.4807, 0.9422], ["Ti", 0.0479, 0.2008, 0.8354], ["Ti", 0.0829, 0.7699, 0.8837], ["O", 0.8409, 0.4987, 0.6894], ["O", 0.2306, 0.0693, 0.7499], ["O", 0.1521, 0.6002, 0.7573], ["O", 0.2781, 0.8425, 0.8664], ["O", 0.0147, 0.5522, 0.6444], ["O", 0.0332, 0.1183, 0.761], ["O", 0.5062, 0.0303, 0.796], ["O", 0.2009, 0.5965, 0.8212], ["Ti", 0.587, 0.3596, 0.7702], ["O", 0.8924, 0.0247, 0.8499], ["O", 0.8784, 0.6696, 0.9624], ["O", 0.4898, 0.9707, 0.6475], ["O", 0.3322, 0.3574, 0.9145], ["O", 0.2286, 0.18, 0.6947], ["O", 0.6741, 0.4456, 0.9104], ["Ti", 0.8335, 0.5101, 0.9368], ["Ti", 0.3607, 0.9362, 0.8343], ["Ti", 0.5869, 0.9523, 0.9369], ["O", 0.6705, 0.6802, 0.6929], ["O", 0.9684, 0.4783, 0.9595], ["O", 0.6655, 0.3239, 0.6449], ["Ti", 0.6374, 0.2247, 0.83], ["N", 0.4943, 0.0112, 0.9605], ["Ti", 0.3631, 0.1615, 0.7151], ["O", 0.4391, 0.7301, 0.786], ["O", 0.0316, 0.7822, 0.7486], ["O", 0.8172, 0.2188, 0.7516], ["Ti", 0.5606, 0.8963, 0.8011], ["Ti", 0.883, 0.1336, 0.7758], ["O", 0.1599, 0.4477, 0.9133], ["Ti", 0.1598, 0.7393, 0.7364], ["O", 0.2531, 0.4226, 0.7788], ["Ti", 0.4869, 0.652, 0.6686], ["O", 0.172, 0.9174, 0.9116], ["N", 0.3222, 0.0037, 0.6933], ["Ti", 0.9693, 0.3171, 0.937], ["O", 0.3884, 0.4954, 0.6923], ["Sn", 0.8004, 0.0726, 0.8844], ["O", 0.6695, 0.3836, 0.9615], ["N", 0.4865, 0.1746, 0.9104], ["Ti", 0.3157, 0.8569, 0.6716], ["Ti", 0.8827, 0.8546, 0.8357], ["O", 0.0579, 0.5982, 0.873], ["Ti", 0.0342, 0.8355, 0.9433], ["Ti", 0.9862, 0.6489, 0.6702], ["Ti", 0.2597, 0.5833, 0.7853], ["Ti", 0.3264, 0.216, 0.8376], ["Ti", 0.9875, 0.9133, 0.7603], ["N", 0.6827, 0.4771, 0.7412], ["O", 0.4838, 0.4967, 0.6446], ["O", 0.9453, 0.8809, 0.7988], ["O", 0.7313, 0.1849, 0.8592], ["O", 0.4393, 0.1284, 0.8441], ["O", 0.1939, 0.3398, 0.6461], ["O", 0.3393, 0.6407, 0.96], ["O", 0.6147, 0.4931, 0.7994], ["O", 0.6543, 0.8672, 0.9592], ["O", 0.1758, 0.1844, 0.812], ["Sn", 0.6687, 0.9937, 0.6678], ["O", 0.3576, 0.6343, 0.8758], ["O", 0.3044, 0.1667, 0.6447], ["O", 0.5216, 0.8161, 0.6916], ["O", 0.24, 0.9238, 0.8048], ["O", 0.158, 0.7086, 0.6958], ["O", 0.5136, 0.325, 0.6934], ["O", 0.4575, 0.47, 0.9603], ["O", 0.323, 0.8836, 0.7492], ["O", 0.8554, 0.3745, 0.9136], ["O", 0.6703, 0.1578, 0.6956], ["O", 0.5488, 0.6499, 0.7408], ["Ti", 0.6834, 0.3344, 0.6818], ["O", 0.5135, 0.1666, 0.7456], ["Ti", 0.5596, 0.5077, 0.7215], ["O", 0.6194, 0.9477, 0.7416], ["Ti", 0.6703, 0.2721, 0.8955], ["N", 0.1098, 0.3548, 0.8578], ["O", 0.6921, 0.3006, 0.7959], ["O", 0.3966, 0.217, 0.7933], ["O", 0.416, 0.3442, 0.7439], ["O", 0.187, 0.8554, 0.9627], ["Ti", 0.6495, 0.1181, 0.7351], ["Sn", 0.487, 0.3333, 0.9353], ["Sn", 0.2465, 0.2459, 0.7707], ["O", 0.8126, 0.146, 0.6455], ["O", 0.4159, 0.882, 0.9139], ["O", 0.3481, 0.1581, 0.9592], ["O", 0.1891, 0.1717, 0.8646], ["N", 0.1833, 0.8575, 0.6477], ["N", 0.5042, 0.8888, 0.8396], ["Ti", 0.3608, 0.0098, 0.9341], ["O", 0.8255, 0.8624, 0.744], ["O", 0.3587, 0.675, 0.6472], ["Ti", 0.6585, 0.8125, 0.7237], ["O", 0.9496, 0.6829, 0.9129], ["Ti", 0.618, 0.5071, 0.8366], ["Ti", 0.1587, 0.2913, 0.8933], ["Ti", 0.3277, 0.3415, 0.6661], ["O", 0.7183, 0.6993, 0.8423], ["O", 0.9989, 0.96, 0.9595], ["O", 0.0, 0.8502, 0.6902], ["O", 0.7995, 0.9537, 0.6923]]}, "definitions": "The barrier for holes is the channel's valence edge less the insulator's, and that for electrons is the insulator's conduction edge less the channel's. By our own rule, the glass's valence edge passes over one filled level for every 20 anions, which in oxides usually puts it 0.2 to 0.7 eV under the highest, and with nitrogen can put it further. Its conduction edge passes over up to as many empty levels that are spread over fewer than ten atoms.", "run_times": ["r²SCAN and HSE06 on the channel's crystal (4 atoms): 11 s on 16 vCPUs (Intel Xeon).", "melt, quench and vibrations of the glass with PET-MAD, 6 runs (107 atoms): 1,695 to 3,002 s each on 4 vCPUs (AMD EPYC).", "r²SCAN relaxation of the glass in the DFT code, 6 runs (107 atoms): 358 to 1,811 s each on 16 vCPUs (Intel Xeon).", "levels of the glass in the DFT code, once with HSE06 and twice with dielectric-dependent PBE0, 6 runs (107 atoms): 450 to 1,489 s each on 16 vCPUs (Intel Xeon).", "melt and quench of the insulator on the channel with PET-MAD, 10 runs (290 atoms): 1,040 to 1,725 s each on 16 vCPUs (AMD EPYC).", "r²SCAN relaxation of the stack in the DFT code, 10 runs (380 atoms): 795 to 1,694 s each on 16 vCPUs (Intel Xeon)."]}